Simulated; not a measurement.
{"fragment": "NH2", "formula": "H2N", "face": "TaSi₂(10-12)", "about": "Part of a network of reactions for the thermal atomic layer deposition of TaSi2 on itself. The slab was cut from the crystal at rev-vdW-DF2's lattice (a = 4.800, c = 6.586 Å), and is 7.6 Å thick, with its lowest 52% of atoms held and Si outermost. In rev-vdW-DF2 it had the lowest surface energy of 24 endings of 6 low-index faces that aren't polar, each in its smallest cell, at chemical potentials midway between those of the film's equilibria with its two neighbouring solids. In rev-vdW-DF2's tests of this slab with Cl, CO and an adatom, a finer k-mesh than the energies' moved an energy of adsorption by up to 0.009 eV (0.6%), a wider cell (where the site was the same) by 0.01 eV (0.7%), and more held layers by 0.06 eV (3.8%), where the percentages are of those energies' mean size.", "method": "Plane-wave PAW DFT. rev-vdW-DF2 made the structures and vibrations, from starts that learned potentials proposed, and r²SCAN+rVV10, optB88-vdW and RPBE are single points on those structures. optB88-vdW is close kin to rev-vdW-DF2, so their agreement shows little, and RPBE has no dispersion, so it binds large fragments too weakly. A star marks what is adsorbed. Each fragment is alone in its cell on a clean face, where a film that grows is crowded and rough. Energies are electronic, with no zero-point energy unless they say so. The slab is Ta27Si60, with its lowest 45 atoms held, in a cell of 1.53 nm² by 22.5 Å, with a dipole correction. Its k-mesh is 2×2 shifted for structures and 3×3 shifted for energies, which are extrapolated from a Gaussian smearing of 0.2 eV. Each energy had a search for lower electronic states. rev-vdW-DF2's also tested for a magnet, and the other methods have spin only where it found one. Free molecules and solids were relaxed in rev-vdW-DF2 too, in cells and meshes of their own, and each method has one cutoff for them and the slab. Atoms count as bonded within 1.22 times the sum of their covalent radii plus 0.1 Å, and hollows of different stacking aren't told apart. Wavenumbers are with the slab held still, so by the reduced mass the stretch of a bond to one of its atoms is too low, by up to about half where that atom is much the lighter.", "search": "The learned potential PET-MAD relaxed 32 starts, which were made by docking it at random sites. It then tried 16 changes to the lowest. Another learned potential relaxed 96 more starts. DFT relaxed 3 of the proposed structures.", "known_errors": ["Against 9 binding energies of H, O and small molecules on Ru, Rh and Ir, derived from measurements, the mean absolute error was 0.33 eV (29% of the mean size) in rev-vdW-DF2, 0.49 (43%) in r²SCAN+rVV10, 0.33 (29%) in optB88-vdW and 0.29 (25%) in RPBE. In rev-vdW-DF2, all of them were too strong. RPBE's error is mostly that of NH₃ and two alkanes, which it binds too weakly or not at all. In rev-vdW-DF2, 7 differences between them of over 0.2 eV (0.61 on average) were 25% off, and 100% had the right sign. So rev-vdW-DF2 missed our pass mark (0.2 eV and 25%, with differences under 50% off and 85% right in sign). Trends between faces are barely tested. No measured case had a halogen, a precursor or a large ligand, or was on Mo or a compound.", "A random 75 early fragments were searched again, about three times as hard and from another seed. In rev-vdW-DF2 that found a state over 0.1 eV lower (3% of a mean formation energy) in 6 of them, by at most 0.8 eV. The larger ones among them had had about 50 to 65 starts on PET-MAD, where later ones have 112."], "formation_energy_eV": {"reaction": "NH3(g) → NH2* + 0.5 H2(g)", "rev-vdW-DF2": -1.23, "r²SCAN+rVV10": -1.36, "optB88-vdW": -1.24, "RPBE": -0.74, "range": "0.62 eV, 54% of their mean size (0.13 eV without RPBE)", "signs": "agree"}, "in_rev-vdW-DF2": {"bonded": "N to 1 Si and 1 Ta", "bonds_to_the_slab_Å": {"N1–Si(s)": [1.82], "N1–Ta(s)": [2.3]}, "own_bonds_Å": {"N1–H2": 1.02, "N1–H3": 1.02}, "bader_charge_e": -0.7, "bader_charges_e": {"N1": -1.48, "H2": 0.39, "H3": 0.39}, "work_function_eV": {"clean": 4.94, "with_it": 4.51}, "d_band_centre_of_the_bonded_atoms_when_clean_eV": 0.62, "largest_move_of_a_slab_atom_Å": 0.19, "wavenumbers_cm-1": "179 334 538 574 760 786 1497 3360 3451", "poses_and_their_eV_above_it_on_the_structures_mesh": [["N to 1 Si and 1 Ta", 0.0], ["N to 1 Si and 1 Ta", 0.07], ["N to 1 Si and 1 Ta", 0.22]], "structure_Å": "N1 0.00 0.00 1.10; H2 0.44 -0.58 1.82; H3 -0.39 0.84 1.54; Ta(s) 1.31 0.40 -0.74; Si(s) -1.11 -0.87 -0.05"}, "run_times": ["a search for a fragment's poses with the learned potential PET-MAD (90 atoms): 368 s on 16 vCPUs (Intel Xeon).", "relaxations with a learned potential, and not DFT (90 atoms): 8 s on one shared H100.", "rev-vdW-DF2 relaxation of a slab, 4 runs (87 to 90 atoms): 36 to 388 s each on 16 vCPUs (AMD EPYC, Intel Xeon).", "rev-vdW-DF2 single point on a slab, with a search for lower electronic states, 3 runs (87 to 90 atoms): 24 to 406 s each on 16 vCPUs (AMD EPYC, Intel Xeon).", "r²SCAN+rVV10 single point on a slab, with a search for lower electronic states, 2 runs (87 to 90 atoms): 109 to 342 s each on 16 vCPUs (AMD EPYC, Intel Xeon).", "optB88-vdW single point on a slab, with a search for lower electronic states, 2 runs (87 to 90 atoms): 45 to 86 s each on 16 vCPUs (AMD EPYC, Intel Xeon).", "RPBE single point on a slab, with a search for lower electronic states, 2 runs (87 to 90 atoms): 39 to 41 s each on 16 vCPUs (AMD EPYC).", "rev-vdW-DF2 force constants of an adsorbate by finite differences in the DFT code (90 atoms): 655 s on 16 vCPUs (Intel Xeon)."]}